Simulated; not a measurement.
{"formula": "La5Ag4Zn", "space_group": "P4/mmm", "property": "optical response and colour of a metal", "method": {"name": "r²SCAN", "program": "dft", "known_error": "In our tests on 21 metals, its reflectance near 633 nm missed the measured one by 4 percentage points in the median, but by 19 to 28 in copper, TiN and AuAl₂, and in an earlier test by 38 in VN."}, "notes": ["The spectrum is that of independent particles, without local fields or spin–orbit coupling. The free electrons' damping isn't calculated, but taken as 0.1 eV. The transitions between bands are smeared by 0.1 eV, and their lifetimes, which would smooth peaks and dips, are left out.", "A reflectance is a flat surface's at normal incidence, and the colour is that of its mirror reflection in daylight. They and ε are means over polarisations. The film is free-standing and has that mean ε, and the sunlight is AM1.5G. The sphere is far smaller than the wavelength, and a value for a range is a mean over photon energy. The dip is the lowest clear local minimum from 390 to 750 nm, and its place is only rough.", "r²SCAN puts the filled d bands of Ag too high, so any transitions from them begin too low, in a true metal by some tenths of an eV. r²SCAN misplaces the f levels of La, so the transitions from or to them are unreliable.", "The lowest plasmon is taken as the first energy at which ε₁ rises through zero with an ε₂ under 2, or under 5 if that zero is sharp. The strongest peak of energy loss can lie far higher. Over 8 eV ε₁ often grazes zero, so the plasmon can be many eV wide, and another zero could have counted. Its energy hasn't been tested against measurement."], "values": {"unscreened_plasma_energy_of_free_electrons_eV": 4.1, "least_unscreened_plasma_energy_over_polarisations_eV": 3.35, "polarisation_of_plasmon_and_onset": "across c", "lowest_plasmon_eV": 11.18, "interband_onset_eV": null, "reflectance_percent": {"450 nm": 49, "550 nm": 55, "633 nm": 55, "650 nm": 56}, "permittivity_at_633_nm": {"ε1": -4.2, "ε2": 14}, "dip_in_reflectance": {"wavelength_nm": 600, "reflectance_percent": 53}, "interband_ε2": {"0.5 eV": 47, "0.75 eV": 34, "1 eV": 25, "1.25 eV": 23, "1.5 eV": 18, "2 eV": 13, "3 eV": 7.2, "5 eV": 5.3}, "plasmonic_quality_−ε1/ε2_at_633_nm": 0.3, "colour_CIELAB": {"L*": 79, "a*": -4, "b*": 5, "C*": 6}, "sunlight_absorbed_by_an_opaque_piece_percent": 40, "daylight_through_a_10_nm_film_percent": 32, "width_of_hyperbolic_range_eV": 0.0, "absorption_of_a_small_sphere_in_water_um2_per_um3": {"400 to 700 nm": 26, "700 to 1350 nm": 6.8}, "mean_interband_ε2_from_800_to_2500_nm": 28}, "structure": {"cell": {"a": 3.797, "c": 19.07}, "sites": [["La", "1a", 0, 0, 0], ["La", "2g", 0, 0, 0.2016], ["La", "2g", 0, 0, 0.4051], ["Ag", "2h", 0.5, 0.5, 0.1005], ["Ag", "2h", 0.5, 0.5, 0.3026], ["Zn", "1d", 0.5, 0.5, 0.5]], "relaxed_in": "r²SCAN", "starting_structure": "a calculated one from the Alexandria database"}, "ground_state": {"method": "r²SCAN", "program": "dft", "energy_above_hull_meV_per_atom": 5, "magnetic_order": "none"}, "notes_on_the_results": {"notes": ["The free electrons' plasma energy is 4.10 eV (4.4 across c and 3.3 along c). The plasmon is given for light polarised across c, where the crystal conducts best. That polarisation's ε₁ first rises through zero at 3.81 eV, but with an ε₂ of 6.2 that is too damped to count as a plasmon. The lowest zero that is sharp, or has little loss, is the plasmon at 11.18 eV.", "Up to 8 eV, the mean ε₂ of the transitions between bands has a local peak of 6.6 at 5.3 eV. For light polarised across c, the ε₂ of the transitions between bands is already over 1 at 0.3 eV, the lowest energy that is looked at, so no onset is given. A clear window, in which it stays under 1 just above the plasmon, is looked for only where the plasmon lies under 5 eV.", "Between 0.5 and 5 eV, a small sphere of it in water absorbs with its most prominent peak at 4.64 eV, where its cross-section for each volume is 71 μm² per μm³ and ε is −0.55 + 5.2i for the polarisation that absorbs most. The sphere's plasmon needs ε₁ near −3.5 and a small ε₂.", "From 5.12 eV to 5.30 eV, ε₁ is negative for one polarisation and positive for another, and that is the widest of several such stretches. But to count as hyperbolic it has to be larger in size than ε₂ in both, and no such range is 0.05 eV wide. Within that stretch it comes nearest at 5.20 eV, where ε is 1.0 + 7.1i across c and −0.68 + 6.3i along c."]}, "run_times": {"this_property": ["r²SCAN single point with independent-particle optics (10 atoms, 256 k-points, 128-point k-mesh for the optics, 211 bands, k·p interpolation between the k-points): 2.2 min on 4 vCPUs (AMD EPYC)."]}}